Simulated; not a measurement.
{"property": "hyperfine couplings of a paramagnetic defect, as ESR and ENDOR would see them", "host": "crystalline InGaZnO₄, with Ga and Zn ordered in rows", "formula": "InGaZnO4", "defect": "Li on a site of Zn next to Si on a site of Ga", "symbol": "Li_Zn–Si_Ga", "charge": 1, "spin_S": "1/2", "method": "Every coupling is calculated by DFT, and not measured, in the plane-wave PAW program VASP 6.6.1 (a patched build), with the tensors as in Szász, Hornos, Marsman and Gali (Phys. Rev. B 88, 075202). Each is under its method's name: the screened hybrid HSE06; DD-PBE0, an unscreened hybrid with a share of 1/ε∞ = 0.247 of exact exchange (with ε∞ from r²SCAN in our DFT code); the meta-GGA r²SCAN; or the GGA PBEsol. With less exact exchange a trapped carrier tends to spread further. The cell has 168 sites, on r²SCAN's lattice from our DFT code, with the Γ point alone, a cutoff of 435 eV and the PAW files Ga_d_GW, In_d, Li_sv_GW, O, Si_GW and Zn_GW. The starting structure and the spin came from an earlier search over sites, shapes and spins, in r²SCAN and HSE06 in our DFT code. HSE06 relaxed it at that spin, aiming at forces under 0.05 eV/Å. Each method was then made self-consistent at that one structure and spin, from HSE06's orbitals. The contact term includes VASP's perturbative term for the core's polarisation at O, which VASP finds with a GGA's potential in every method. It leaves out the frozen core's polarisation at Ga, In, Si and Zn. The calculation is scalar-relativistic, with no spin–orbit coupling, and so has no g shift and no orbital term. It has no vibrations either. Nuclear spins, moments and abundances are from EasySpin's table, after Stone (IAEA INDC(NDS)-0658 and 0650). For Zn the quadrupole moment is from Stone's later table (INDC(NDS)-0833).", "lab_check": "For nuclei other than transition-metal guests' own, the method passed its check against 73 measured couplings of 45 centres: HSE06's median error in a coupling's size was 7%, with 65 within 30%. DD-PBE0's was 7%, r²SCAN's 10% and PBEsol's 19%. HSE06's median error in 16 measured quadrupole couplings' sizes was 8%, and 58 of 71 centres had the point group of their source's model. Signs weren't checked, and many of the measured values were read from abstracts or from others' tables. Another 8 measured centres have no finished calculation.", "known_error": "In tests in HSE06 on a few centres, the largest coupling of the atom with the most spin changed by up to 7% in a cell twice as large (5 centres, in SiC, AlN, Si₃N₄ and HfO₂), by up to 3% with a higher cutoff and finer grids (9 centres), and by under 1% when relaxed further (10). In the first two of those tests, weaker couplings changed by up to 11% and 6%. All of those were at the Γ point. For five more centres in smaller cells of InGaZnO₄, In₂O₃ and ZnO, three of them at a mean-value point, the higher cutoff and finer grids changed none by over 4%. In narrower gaps the spin reaches further, and the errors are larger: for Se⁺ in Si, in PBEsol, 512 sites on a mesh changed the nearest Si's coupling by about 20%, and a weaker one by over a factor of two. Each PAW file was tested on a few small radicals or free ions, against all-electron X2C in PySCF in the same functional, with the coupling's operator by our own code. Each isotope below has VASP's error in a for the worst test with s-like spin, and for the worst with pure p or d spin, whose a comes from polarisation alone, where there was such a test. Those errors are percentages of the all-electron HSE06 value, and a positive one lies on the side away from zero. With p or d spin, much of r²SCAN's and PBEsol's difference from HSE06 in a is this error in the core's treatment, so b and the atoms' spins compare the functionals more fairly. The field gradients weren't tested in that way. Quadrupole couplings of B, Zn, Ga, Ge and In may be somewhat off. Searching 61 defects again, with three times the random moves, found a lower state at 7 of their 183 stable charges (4%).", "definitions": "Couplings are for H = S·A·I, with the state's whole spin S, and include the sign of the isotope's magnetic moment. The isotropic part a is the contact term. The axial part b is half of the dipolar principal value of largest size, so an axial tensor has a + 2b along its axis and a − b across it. At g = 2, 28.0 MHz splits a line by 1 mT. Vzz is the electric field gradient's principal value of largest size, and η is |Vxx − Vyy|/|Vzz|. In the methods other than HSE06, b and Vzz are from the principal values whose axes lie nearest to HSE06's. An atom's spin is the net spin, in electrons, of all the space that is nearer to it than to any other atom, so a vacancy's is shared among its neighbours. The parts by angular momentum are those within its PAW sphere, which misses much of a diffuse orbital and can take in some of a neighbour's. Places are in Å from the defect's middle. They and the axes are in the Cartesian frame of the primitive cell below. A small v is a vacancy.", "notes": ["The quadrupole coupling of Li may be somewhat too large. "], "structure_in_HSE06": {"in_words": "One Li lies on a 5-fold site of Zn, with 5 O at 1.92 to 2.38 Å. One Si lies 0.30 Å from a 5-fold site of Ga, with 4 O at 1.64 to 1.68 Å. Those two atoms are 3.23 Å apart.", "atoms_as_element_x_y_z_spin": ["Li 0.86 1.37 0.09 -0.01", "Si -0.86 -1.37 -0.09 0.00", "O -2.23 -2.17 0.32 0.00", "O -0.91 0.23 0.31 0.00", "O 0.53 -2.20 0.32 0.00", "O -0.82 -1.37 -1.76 0.00", "O 2.55 0.61 0.57 0.00", "O 0.80 1.49 -1.85 0.03", "O 0.92 3.38 0.26 0.85", "O 0.87 1.61 2.46 0.03", "O -0.87 -1.38 2.60 0.00"]}, "spin_on_all_atoms_by_element": {"HSE06": {"Ga": -0.01, "In": 0.0, "Li": -0.01, "O": 1.02, "Si": 0.0, "Zn": 0.0}, "DD-PBE0": {"Ga": -0.01, "In": 0.0, "Li": -0.01, "O": 1.02, "Si": 0.0, "Zn": 0.0}, "r²SCAN": {"Ga": -0.02, "In": 0.0, "Li": -0.01, "O": 1.01, "Si": 0.0, "Zn": 0.01}, "PBEsol": {"Ga": -0.01, "In": 0.0, "Li": 0.0, "O": 0.98, "Si": 0.0, "Zn": 0.04}}, "isotopes": {"⁷Li": {"I": "3/2", "γ/2π_MHz/T": 16.548, "Q_barn": -0.04, "natural_abundance_percent": 92.41, "tests_on_radicals": {"with s-like spin": {"all_electron_a_in_HSE06_MHz": 385, "VASP's_error_percent": {"HSE06": -5, "r²SCAN": -7, "PBEsol": -4}}}}, "²⁹Si": {"I": "1/2", "γ/2π_MHz/T": -8.465, "natural_abundance_percent": 4.6832, "tests_on_radicals": {"with s-like spin": {"all_electron_a_in_HSE06_MHz": -416, "VASP's_error_percent": {"HSE06": 1, "r²SCAN": -5, "PBEsol": 2}}, "with pure p spin": {"all_electron_a_in_HSE06_MHz": -145, "VASP's_error_percent": {"HSE06": 3, "r²SCAN": -15, "PBEsol": 8}}, "VASP's_error_in_b_in_HSE06_percent": -1}}, "¹⁷O": {"I": "5/2", "γ/2π_MHz/T": -5.774, "Q_barn": -0.0256, "natural_abundance_percent": 0.038, "tests_on_radicals": {"with s-like spin": {"all_electron_a_in_HSE06_MHz": -275, "VASP's_error_percent": {"HSE06": 3, "r²SCAN": 15, "PBEsol": 6}}, "with pure p spin": {"all_electron_a_in_HSE06_MHz": -58.8, "VASP's_error_percent": {"HSE06": 5, "r²SCAN": 69, "PBEsol": 19}}, "VASP's_error_in_b_in_HSE06_percent": 2}}, "⁶⁹Ga": {"I": "3/2", "γ/2π_MHz/T": 10.248, "Q_barn": 0.171, "natural_abundance_percent": 60.108, "tests_on_radicals": {"with s-like spin": {"all_electron_a_in_HSE06_MHz": 1783, "VASP's_error_percent": {"HSE06": -1, "r²SCAN": -3, "PBEsol": 0}}, "with pure p spin": {"all_electron_a_in_HSE06_MHz": -310, "VASP's_error_percent": {"HSE06": 22, "r²SCAN": 31, "PBEsol": 5}}, "VASP's_error_in_b_in_HSE06_percent": -2}}, "¹¹⁵In": {"I": "9/2", "γ/2π_MHz/T": 9.386, "Q_barn": 0.77, "natural_abundance_percent": 95.71, "tests_on_radicals": {"with s-like spin": {"all_electron_a_in_HSE06_MHz": 3007, "VASP's_error_percent": {"HSE06": -3, "r²SCAN": 0, "PBEsol": 1}}, "with pure p spin": {"all_electron_a_in_HSE06_MHz": -489, "VASP's_error_percent": {"HSE06": -3, "r²SCAN": 2, "PBEsol": -2}}, "VASP's_error_in_b_in_HSE06_percent": 0}}, "⁶⁷Zn": {"I": "5/2", "γ/2π_MHz/T": 2.669, "Q_barn": 0.122, "natural_abundance_percent": 4.1, "tests_on_radicals": {"with s-like spin": {"all_electron_a_in_HSE06_MHz": 577, "VASP's_error_percent": {"HSE06": -2, "r²SCAN": -1, "PBEsol": 0}}, "VASP's_error_in_b_in_HSE06_percent": 3}}}, "about_the_shells": "No symmetry was imposed on the runs. The approximate point group has those of the crystal's operations that keep the nearby atoms within 0.07 Å (0.2 Å in a flexible network, if its bonds match), and the main spins and their couplings within 15%, in HSE06 or on a mesh if one was run. Spins and tensors are averaged over it, since the supercell and its k-point often have less symmetry than the defect. Where they split like nuclei by more than that, the group found is too low. A shell is the nuclei of one element that lie about as far from the defect's middle and whose principal values match within about 5% of the largest, by symmetry or by chance. Its values are their mean, and its place, neighbours and axis are those of one of them. Only the defect's own atoms, those with the most spin and the most strongly coupled are given, and none that lies nearly as close to the defect's image in the next cell. The values are for one frozen structure, whose spin can be gathered on fewer atoms than ESR finds. A real centre that hops or tunnels between like distortions shows their average, and one on another of the host's sites may differ.", "approximate_point_group": "C1", "shells": [{"nucleus": "⁷Li", "count": 1, "role": "the defect's own", "place_Å": "0.86 1.37 0.09", "from_the_nearest_atom_with_the_most_spin_Å": 2.02, "neighbours": "4 O at 1.92 to 2.11 Å", "spin_on_each_atom": {"HSE06": -0.005, "DD-PBE0": -0.005, "r²SCAN": -0.006, "PBEsol": -0.004}, "spin_in_its_sphere_in_HSE06": {"p": -0.001}, "isotropic_a_MHz": {"HSE06": -3.02, "DD-PBE0": -3.03, "PBEsol": -1.96}, "axial_b_MHz": {"HSE06": 2.56, "DD-PBE0": 2.57, "r²SCAN": 2.16, "PBEsol": 1.59}, "principal_values_in_HSE06_MHz": [-6.06, -5.09, 2.11], "axis_of_b_in_HSE06": "0.03 1.00 0.07", "quadrupole_coupling_eQVzz/h_MHz": {"HSE06": 0.14, "DD-PBE0": 0.14, "r²SCAN": 0.13, "PBEsol": 0.1}}, {"nucleus": "²⁹Si", "count": 1, "role": "the defect's own", "place_Å": "-0.86 -1.37 -0.09", "from_the_nearest_atom_with_the_most_spin_Å": 5.08, "neighbours": "4 O at 1.64 to 1.68 Å", "spin_on_each_atom": {"HSE06": 0.0, "DD-PBE0": 0.0, "r²SCAN": 0.0, "PBEsol": 0.0}, "isotropic_a_MHz": {"HSE06": 0.04, "DD-PBE0": 0.04, "r²SCAN": 0.08, "PBEsol": 0.12}, "axial_b_MHz": {"HSE06": -0.1, "DD-PBE0": -0.1, "r²SCAN": -0.09, "PBEsol": -0.08}, "principal_values_in_HSE06_MHz": [-0.16, 0.16, 0.11], "axis_of_b_in_HSE06": "0.37 0.93 0.07"}, {"nucleus": "¹⁷O", "count": 1, "role": "the one with the most spin in HSE06", "place_Å": "0.92 3.38 0.26", "neighbours": "1 Ga at 1.92 Å, 1 Li at 2.02 Å and 1 Zn at 2.03 Å", "spin_on_each_atom": {"HSE06": 0.85, "DD-PBE0": 0.851, "r²SCAN": 0.75, "PBEsol": 0.561}, "spin_in_its_sphere_in_HSE06": {"s": 0.013, "p": 0.683}, "isotropic_a_MHz": {"HSE06": -50.8, "DD-PBE0": -50.4, "r²SCAN": -95.5, "PBEsol": -24.0}, "core's_part_of_a_in_HSE06_MHz": 109, "axial_b_MHz": {"HSE06": -128, "DD-PBE0": -128, "r²SCAN": -114, "PBEsol": -83.4}, "principal_values_in_HSE06_MHz": [-306, 77.7, 76.1], "axis_of_b_in_HSE06": "0.00 0.00 1.00", "quadrupole_coupling_eQVzz/h_MHz": {"HSE06": -13.8, "DD-PBE0": -13.9, "r²SCAN": -11.7, "PBEsol": -7.45}, "η_in_HSE06": 0.33}, {"nucleus": "⁶⁹Ga", "count": 1, "place_Å": "2.56 4.38 0.23", "from_the_nearest_atom_with_the_most_spin_Å": 1.92, "neighbours": "5 O at 1.87 to 2.08 Å", "spin_on_each_atom": {"HSE06": -0.011, "DD-PBE0": -0.011, "r²SCAN": -0.011, "PBEsol": -0.008}, "spin_in_its_sphere_in_HSE06": {"s": -0.005, "p": -0.01}, "isotropic_a_MHz": {"HSE06": -82.2, "DD-PBE0": -81.5, "r²SCAN": -79.3, "PBEsol": -70.1}, "axial_b_MHz": {"HSE06": -1.08, "DD-PBE0": -1.07, "r²SCAN": -1.31, "PBEsol": -0.91}, "principal_values_in_HSE06_MHz": [-84.3, -82.0, -80.3], "axis_of_b_in_HSE06": "0.87 0.44 -0.23", "quadrupole_coupling_eQVzz/h_MHz": {"HSE06": 13.7, "DD-PBE0": 13.8, "r²SCAN": 11.0, "PBEsol": 7.4}, "η_in_HSE06": 0.58}, {"nucleus": "⁶⁹Ga", "count": 1, "place_Å": "0.86 3.40 2.92", "from_the_nearest_atom_with_the_most_spin_Å": 2.66, "neighbours": "4 O at 1.84 to 1.87 Å", "spin_on_each_atom": {"HSE06": -0.004, "DD-PBE0": -0.004, "r²SCAN": -0.004, "PBEsol": -0.002}, "spin_in_its_sphere_in_HSE06": {"s": -0.002, "p": -0.004, "d": 0.001}, "isotropic_a_MHz": {"HSE06": -31.4, "DD-PBE0": -31.3, "r²SCAN": -31.3, "PBEsol": -20.1}, "axial_b_MHz": {"HSE06": -0.22, "DD-PBE0": -0.23, "r²SCAN": -0.29, "PBEsol": -0.08}, "principal_values_in_HSE06_MHz": [-31.9, -31.4, -31.0], "quadrupole_coupling_eQVzz/h_MHz": {"HSE06": 8.55, "DD-PBE0": 8.57, "r²SCAN": 8.32, "PBEsol": 8.24}, "η_in_HSE06": 0.6}, {"nucleus": "¹⁷O", "count": 1, "place_Å": "2.37 4.29 2.31", "from_the_nearest_atom_with_the_most_spin_Å": 2.68, "neighbours": "2 Ga at 1.86 to 2.08 Å and 2 Zn at 2.04 to 2.05 Å", "spin_on_each_atom": {"HSE06": 0.039, "DD-PBE0": 0.039, "r²SCAN": 0.048, "PBEsol": 0.049}, "spin_in_its_sphere_in_HSE06": {"s": 0.001, "p": 0.036}, "isotropic_a_MHz": {"HSE06": -3.1, "DD-PBE0": -3.06, "r²SCAN": -3.32, "PBEsol": 1.4}, "core's_part_of_a_in_HSE06_MHz": 6.16, "axial_b_MHz": {"HSE06": -7.61, "DD-PBE0": -7.58, "r²SCAN": -8.98, "PBEsol": -8.56}, "principal_values_in_HSE06_MHz": [-18.3, 4.62, 4.39], "axis_of_b_in_HSE06": "0.60 0.36 0.71", "quadrupole_coupling_eQVzz/h_MHz": {"HSE06": -2.72, "DD-PBE0": -2.72, "r²SCAN": -2.6, "PBEsol": -2.58}, "η_in_HSE06": 0.4}, {"nucleus": "¹¹⁵In", "count": 1, "place_Å": "0.84 3.40 -2.85", "from_the_nearest_atom_with_the_most_spin_Å": 3.11, "neighbours": "6 O at 2.15 to 2.25 Å", "spin_on_each_atom": {"HSE06": -0.003, "DD-PBE0": -0.003, "r²SCAN": -0.003, "PBEsol": -0.002}, "spin_in_its_sphere_in_HSE06": {"s": -0.001, "p": -0.002}, "isotropic_a_MHz": {"HSE06": -14.8, "DD-PBE0": -14.3, "r²SCAN": -13.6, "PBEsol": -16.1}, "axial_b_MHz": {"HSE06": -0.54, "DD-PBE0": -0.54, "r²SCAN": -0.43, "PBEsol": 0.01}, "principal_values_in_HSE06_MHz": [-15.9, -14.5, -14.0], "axis_of_b_in_HSE06": "0.29 0.05 0.96", "quadrupole_coupling_eQVzz/h_MHz": {"HSE06": 200, "DD-PBE0": 200, "r²SCAN": 192, "PBEsol": 196}, "η_in_HSE06": 0.54}, {"nucleus": "⁶⁷Zn", "count": 1, "place_Å": "-0.85 4.36 0.12", "from_the_nearest_atom_with_the_most_spin_Å": 2.03, "neighbours": "4 O at 1.97 to 2.03 Å", "spin_on_each_atom": {"HSE06": -0.001, "DD-PBE0": -0.001, "r²SCAN": 0.003, "PBEsol": 0.011}, "spin_in_its_sphere_in_HSE06": {"s": -0.003, "p": -0.005, "d": 0.007}, "isotropic_a_MHz": {"HSE06": -13.7, "DD-PBE0": -13.6, "r²SCAN": -14.5, "PBEsol": -13.9}, "axial_b_MHz": {"HSE06": -0.74, "DD-PBE0": -0.75, "r²SCAN": -1.21, "PBEsol": -1.66}, "principal_values_in_HSE06_MHz": [-15.2, -13.1, -12.8], "axis_of_b_in_HSE06": "0.48 0.88 0.01", "quadrupole_coupling_eQVzz/h_MHz": {"HSE06": 10.9, "DD-PBE0": 11.0, "r²SCAN": 9.93, "PBEsol": 7.7}, "η_in_HSE06": 0.45}], "agreement_between_methods": {"about": "Each is against HSE06. The overlap is 1 − Σ|s − s′|/Σ(|s| + |s′|) over all atoms, and is 1 where their spins are the same. The counts and the mean are over the shells above that have a principal value of 5 MHz or more in HSE06, and the mean is of the changes' sizes, in the principal value whose axis lies nearest to that of HSE06's largest. DD-PBE0 has nearly HSE06's share of exact exchange in this host, so their agreement is little test.", "DD-PBE0": {"overlap_of_the_atoms'_spins": 1.0, "shells_with_the_same_sign_of_a": "7 of 7", "same_strongest_shell": true, "mean_change_in_the_largest_principal_value_percent": 1}, "r²SCAN": {"overlap_of_the_atoms'_spins": 0.9, "shells_with_the_same_sign_of_a": "6 of 6", "same_strongest_shell": true, "mean_change_in_the_largest_principal_value_percent": 8}, "PBEsol": {"overlap_of_the_atoms'_spins": 0.71, "shells_with_the_same_sign_of_a": "6 of 7", "same_strongest_shell": true, "mean_change_in_the_largest_principal_value_percent": 21}}, "host_crystal": {"space_group": "P2/m", "primitive_cell_Å": ["6.6346 0.0248 0.0275", "-1.6479 2.8543 0.0000", "1.6985 0.9806 8.6074"], "supercell_matrix": [[-2, -3, 1], [0, 3, -1], [-1, -3, -1]], "nearest_image_Å": 13.2}, "run_times": ["a rough start in PBEsol or PBEsol+U, an HSE06 relaxation, and the couplings in HSE06 and then in the three other methods, in VASP (168 atoms): 5,415 s on 32 vCPUs (Intel Xeon)."]}